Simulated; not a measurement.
{"material": "amorphous Zr₇₀Ti₃₀ oxide", "nominal_atomic_percent": {"O": 66.67, "Ti": 10.0, "Zr": 23.33}, "how_its_cells_were_made": "The learned potential PET-MAD-S 1.6 cooled 6 melts of about 100 atoms (starting temperature 3600 to 3900 K) at 79 to 240 K/ps, with its pressure corrected to DFT's, to 45% of their starting temperature, and then to 300 K in a few ps. VASP, in r²SCAN+rVV10 without spin, then relaxed each glass's atoms and volume at 0 K. Springs kept the hot anions from pairing. So fast a quench leaves more disorder than a real glass has, and the composition may really crystallise or unmix.", "cell": "Number 5 of 6. One cell's values scatter about the glass's.", "atoms_in_the_cell": {"O": 66, "Ti": 10, "Zr": 23}, "structure": {"method": "A learned potential's quench, last relaxed in r²SCAN+rVV10 by our DFT code.", "cubic_cell_side_angstrom": 10.604, "positions_angstrom": {"O": [[5.34, 7.6, 6.04], [8.15, 5.6, 0.69], [5.53, 6.33, 0.27], [0.15, 9.94, 1.33], [5.84, 4.23, 6.07], [2.84, 5.11, 0.34], [8.57, 2.17, 7.94], [2.68, 10.13, 3.26], [6.17, 1.32, 0.18], [3.07, 9.44, 10.21], [8.36, 8.0, 9.11], [3.17, 7.81, 4.35], [4.12, 2.27, 6.43], [7.69, 9.34, 4.57], [6.29, 3.23, 8.49], [2.04, 1.5, 0.34], [1.08, 4.81, 5.33], [5.21, 10.48, 3.86], [2.9, 0.25, 8.24], [4.91, 9.85, 1.06], [3.53, 4.82, 3.13], [6.09, 7.96, 3.29], [9.2, 0.7, 4.7], [3.86, 2.59, 9.31], [7.77, 3.39, 10.47], [9.72, 4.14, 3.37], [0.41, 10.48, 9.44], [8.87, 10.26, 7.47], [0.38, 4.37, 0.34], [1.75, 2.06, 4.06], [5.42, 0.22, 8.75], [2.98, 7.28, 9.23], [0.69, 10.13, 6.61], [3.8, 7.42, 1.51], [3.4, 0.07, 5.62], [0.84, 6.65, 3.48], [0.17, 2.37, 6.26], [6.21, 0.14, 6.41], [8.54, 8.84, 1.37], [2.76, 8.38, 7.01], [7.82, 2.8, 5.1], [5.97, 5.57, 2.69], [7.76, 5.43, 8.25], [7.42, 3.32, 2.41], [7.81, 8.1, 6.67], [7.9, 10.43, 9.84], [0.72, 2.63, 8.72], [5.27, 3.88, 0.8], [5.31, 8.22, 8.62], [0.24, 9.24, 4.15], [0.04, 5.54, 8.59], [2.4, 4.49, 8.3], [7.16, 0.63, 2.37], [4.15, 1.64, 1.78], [10.37, 2.03, 2.13], [0.24, 7.43, 0.64], [7.6, 5.89, 4.95], [3.54, 5.65, 6.31], [6.47, 8.4, 0.34], [5.46, 2.44, 3.77], [8.88, 7.02, 3.12], [9.39, 1.76, 10.51], [9.42, 4.83, 6.47], [10.14, 7.38, 5.98], [0.45, 8.02, 8.78], [5.04, 5.62, 8.45]], "Ti": [[4.56, 8.13, 10.5], [6.8, 7.63, 5.05], [4.21, 7.05, 7.47], [4.39, 0.64, 7.07], [0.31, 0.98, 0.7], [5.92, 2.36, 1.75], [2.09, 9.15, 8.6], [6.94, 10.15, 0.92], [7.68, 1.86, 9.55], [4.34, 5.38, 1.52]], "Zr": [[1.3, 6.28, 10.0], [0.67, 4.11, 7.22], [7.22, 7.03, 1.71], [10.42, 1.02, 7.76], [4.01, 0.74, 10.31], [9.39, 9.38, 5.69], [9.3, 3.7, 1.25], [4.3, 8.92, 2.94], [9.23, 6.76, 7.74], [2.03, 9.34, 5.19], [4.35, 3.93, 7.58], [10.38, 8.2, 2.5], [2.12, 3.34, 10.05], [6.59, 4.96, 9.84], [6.53, 4.21, 4.09], [9.76, 8.99, 10.14], [10.38, 2.29, 4.21], [7.02, 0.72, 4.5], [2.58, 5.87, 4.46], [3.59, 1.35, 3.8], [6.93, 9.46, 8.11], [7.63, 3.76, 6.93], [9.84, 5.78, 4.56]]}}, "density": {"method": "The volume that VASP's r²SCAN+rVV10 gave after the learned potential's quench.", "known_error": "It was 4% from the measured density (root mean square) in 45 oxide glasses and dense films.", "g_per_cm3": 5.06}, "thermal_conductivity": {"method": "Calculated by the harmonic theory of Allen and Feldman, in r²SCAN+rVV10 without spin, by our plane-wave PAW DFT code. That relaxed the cell's atoms again at its volume, to 0.003 eV/Å, and found its force constants by perturbation theory, at 500 eV and Γ. They were interpolated to 4×4×4 wavevectors, with the long-ranged forces of the Born charges. A mode's diffusivity sums its couplings to the others by the heat flux, and we gave that sum's delta function a Gaussian's standard deviation of 1.2 meV, which is four spacings of the lower half of the modes. The modes have Bose–Einstein statistics, and the structure is frozen at every temperature. Anharmonicity, the long free paths of sound waves, any electrons' heat and a film's interfaces are left out.", "known_error": "It usually reads low, and it failed its check on films. For about 55 bulk oxide glasses at room temperature, it gave a median 0.8 of the measured value, and 0.65 to 1.1 for eight in ten. About a quarter of those were measured as diffusivities, which we multiplied by our own heat capacities. For 19 oxide and nitride films the median was 0.8 too, but that range was 0.5 to 1.6, and it predicted the changes between one laboratory's films no better than assuming none. In–Zn and In–Ga–Zn oxides read 0.45 to 0.75, and no oxide of Hf or Zr could be checked. Other temperatures are nearly unchecked, and the cold values can be much lower still, as Si₃N₄'s was at 100 K.", "at_300_k_w_per_m_k": 1.15, "along_x_y_and_z_at_300_k_w_per_m_k": [1.08, 1.18, 1.19], "by_temperature_w_per_m_k": {"100 K": 0.54, "150 K": 0.783, "200 K": 0.954, "250 K": 1.07, "300 K": 1.15, "400 K": 1.25, "500 K": 1.31, "600 K": 1.34}}, "dielectric_response": {"method": "Perturbation theory in r²SCAN+rVV10 by our DFT code, on a shifted 2×2×2 mesh, with the ions' part from the harmonic modes at Γ. One soft mode can dominate that part in a cell.", "known_error": "These weren't themselves checked against measurements. In 356 oxide cells both constants were a median 2% above those of a method in VASP, whose static constant erred by about 25% against measured oxides. That one was 1.6 to 1.8 times too high for five of nine films with much La or Zr, and only 0.4 to 0.6 of the four highest measured constants, those of Nb₂O₅, SrTa₂O₆, LaLuO₃ and a bismuth borate.", "electronic_dielectric_constant": 5.07, "static_dielectric_constant": 26.9, "mean_born_charges_e": {"O": -2.63, "Ti": 4.99, "Zr": 5.37}}, "notes_on_the_results": {"remarks": ["1 of the 6 melts showed Bragg peaks at first, and ended amorphous only when cooled again, faster."]}, "run_times": ["r²SCAN+rVV10 relaxation, perturbation theory with a field and Allen–Feldman sums in our DFT code (99 atoms): 495 s on 16 vCPUs (AMD EPYC)."]}